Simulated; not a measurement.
{"formula": "Ge", "crystal": "Ge", "space_group": "Fd-3m", "property": "how much a point defect lowers the lattice thermal conductivity", "of": {"defect": "a vacancy on Ge's site", "site": "8a (0.125, 0.125, 0.125)", "charge": 2, "unpaired_electrons": 0, "masses_amu": {"Ge": 72.6}, "1e20_per_cm3_as_percent_of_the_atoms": 0.23}, "method": {"programs": "VASP 6.6.1, with our own scripts for the relaxations and force constants", "steps": ["The defect was relaxed in r²SCAN from only 3 starting structures, and the lowest was kept, so a lower structure may have been missed. Its charge and spin were chosen to give a closed shell, and we haven't checked that this charge is the stable one at any Fermi level.", "The aim was to relax it in r²SCAN in supercells of 64 and 216 sites, and in HSE06 and PBEsol in 64, in a uniform background charge, and to take its force constants from moving the nearby atoms by ±0.02 Å, for its scattering of phonons. The runs have a cutoff of 420 eV and one k-point, away from Γ, but for r²SCAN's relaxation in the small supercell, which has 4 symmetric ones."], "sites_in_the_supercells": {"small": 64, "large": 216}}, "no_result": "Relaxed in r²SCAN, in the small supercell with 4 symmetric k-points, its highest filled level lies only 0.06 eV below the lowest empty one of that spin. Its vibrations would then mix those levels, which force constants don't describe.", "structure": {"host": {"cell_in_Å": {"r²SCAN": {"a": 5.68}, "HSE06": {"a": 5.675}, "PBEsol": {"a": 5.701}}, "sites_in_r²SCAN": [["Ge", "8a", 0.125, 0.125, 0.125]], "origin_choice": 2, "starting_structure": "a measured one from the Crystallography Open Database"}}, "notes": ["VASP prints its BRMIX warning once in a charged cell's first, rough run, since that starts from neutral atoms' density. That one is harmless."], "run_times": ["r²SCAN relaxation in VASP, 3 runs (63 atoms): 462 to 988 s each on 32 vCPUs (AMD EPYC, Intel Xeon)."]}